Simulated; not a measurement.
{"formula": "Be3N2", "space_group": "Ia-3", "property": "shifts of the vibrations at Γ with pressure", "method": {"name": "harmonic modes at Γ, from force constants by perturbation theory in r²SCAN, in cells with 2% less and more volume, with the shape and atoms relaxed", "program": "The DFT code, with our own scripts for the modes and their slopes", "known_error": "In our tests on 14 insulators without moments, half of 62 measured slopes, all under 10 cm⁻¹ per GPa, were met within 0.4, and nine in ten within 1.1."}, "notes": ["A Grüneisen parameter is −d ln ν/d ln V, and a slope is that times the frequency over the bulk modulus, both at zero pressure and 0 K.", "Polar modes are taken at their transverse frequencies.", "In our tests, two codes' Grüneisen parameters differed by up to 0.15 for lines above 170 cm⁻¹, and mostly by up to 0.4 for those from 90 to 150, and none under 90 was compared.", "The remaining notes are on the crystal's structure and ground state.", "The gap in r²SCAN is typically 20 to 30% too narrow, by our tests."], "structure": {"cell": {"a": 8.114}, "sites": [["Be", "48e", 0.1043, 0.1361, 0.6302], ["N", "8a", 0, 0, 0], ["N", "24d", 0.271, 0, 0.25]], "relaxed_in": "r²SCAN", "starting_structure": "a measured one from the Crystallography Open Database"}, "values": {"highest_mode_slope_cm-1_per_GPa": 4.7, "highest_mode_gruneisen_parameter": 1.07, "least_gruneisen_parameter_of_modes_from_50_cm-1": 0.23, "modes": [{"frequency_cm-1": 399, "symmetry": "Tu", "allowed_in": "infrared", "gruneisen_parameter": 0.38, "slope_cm-1_per_GPa": 0.7, "kinetic_energy_and_motion": "N 54%, Be 46%"}, {"frequency_cm-1": 405, "symmetry": "Ag", "allowed_in": "Raman", "gruneisen_parameter": 1.79, "slope_cm-1_per_GPa": 3.2, "kinetic_energy_and_motion": "Be 80%, N 20%"}, {"frequency_cm-1": 408, "symmetry": "Au", "allowed_in": "neither Raman nor infrared", "gruneisen_parameter": 0.23, "slope_cm-1_per_GPa": 0.4, "kinetic_energy_and_motion": "N 64%, Be 36%"}, {"frequency_cm-1": 412, "symmetry": "Tg", "allowed_in": "Raman", "gruneisen_parameter": 1.04, "slope_cm-1_per_GPa": 1.9, "kinetic_energy_and_motion": "Be 66%, N 34%"}, {"frequency_cm-1": 418, "symmetry": "Tu", "allowed_in": "infrared", "gruneisen_parameter": 1.49, "slope_cm-1_per_GPa": 2.7, "kinetic_energy_and_motion": "Be 75%, N 25%"}, {"frequency_cm-1": 422, "symmetry": "Eu", "allowed_in": "neither Raman nor infrared", "gruneisen_parameter": 0.52, "slope_cm-1_per_GPa": 1.0, "kinetic_energy_and_motion": "N 63%, Be 37%"}, {"frequency_cm-1": 425, "symmetry": "Tu", "allowed_in": "infrared", "gruneisen_parameter": 1.09, "slope_cm-1_per_GPa": 2.0, "kinetic_energy_and_motion": "Be 80%, N 20%"}, {"frequency_cm-1": 426, "symmetry": "Tg", "allowed_in": "Raman", "gruneisen_parameter": 0.64, "slope_cm-1_per_GPa": 1.2, "kinetic_energy_and_motion": "N 67%, Be 33%"}, {"frequency_cm-1": 437, "symmetry": "Eg", "allowed_in": "Raman", "gruneisen_parameter": 1.63, "slope_cm-1_per_GPa": 3.1, "kinetic_energy_and_motion": "Be 85%, N 15%"}, {"frequency_cm-1": 447, "symmetry": "Tg", "allowed_in": "Raman", "gruneisen_parameter": 1.03, "slope_cm-1_per_GPa": 2.0, "kinetic_energy_and_motion": "Be 58%, N 42%"}, {"frequency_cm-1": 464, "symmetry": "Tg", "allowed_in": "Raman", "gruneisen_parameter": 1.55, "slope_cm-1_per_GPa": 3.2, "kinetic_energy_and_motion": "Be 98%"}, {"frequency_cm-1": 499, "symmetry": "Tg", "allowed_in": "Raman", "gruneisen_parameter": 1.05, "slope_cm-1_per_GPa": 2.3, "kinetic_energy_and_motion": "Be 86%"}, {"frequency_cm-1": 504, "symmetry": "Tu", "allowed_in": "infrared", "gruneisen_parameter": 1.22, "slope_cm-1_per_GPa": 2.7, "kinetic_energy_and_motion": "Be 76%, N 24%"}, {"frequency_cm-1": 504, "symmetry": "Eg", "allowed_in": "Raman", "gruneisen_parameter": 1.21, "slope_cm-1_per_GPa": 2.7, "kinetic_energy_and_motion": "Be 90%"}, {"frequency_cm-1": 526, "symmetry": "Au", "allowed_in": "neither Raman nor infrared", "gruneisen_parameter": 2.04, "slope_cm-1_per_GPa": 4.7, "kinetic_energy_and_motion": "Be 72%, N 28%; stretches Be–N"}, {"frequency_cm-1": 528, "symmetry": "Eu", "allowed_in": "neither Raman nor infrared", "gruneisen_parameter": 1.57, "slope_cm-1_per_GPa": 3.6, "kinetic_energy_and_motion": "Be 90%"}, {"frequency_cm-1": 577, "symmetry": "Tu", "allowed_in": "infrared", "gruneisen_parameter": 1.07, "slope_cm-1_per_GPa": 2.7, "kinetic_energy_and_motion": "N 70%, Be 30%"}, {"frequency_cm-1": 582, "symmetry": "Tu", "allowed_in": "infrared", "gruneisen_parameter": 1.56, "slope_cm-1_per_GPa": 4.0, "kinetic_energy_and_motion": "N 57%, Be 43%"}, {"frequency_cm-1": 583, "symmetry": "Tg", "allowed_in": "Raman", "gruneisen_parameter": 1.95, "slope_cm-1_per_GPa": 5.0, "kinetic_energy_and_motion": "Be 61%, N 39%; stretches Be–N"}, {"frequency_cm-1": 602, "symmetry": "Tu", "allowed_in": "infrared", "gruneisen_parameter": 1.77, "slope_cm-1_per_GPa": 4.7, "kinetic_energy_and_motion": "N 70%, Be 30%; stretches Be–N"}, {"frequency_cm-1": 602, "symmetry": "Tg", "allowed_in": "Raman", "gruneisen_parameter": 1.28, "slope_cm-1_per_GPa": 3.4, "kinetic_energy_and_motion": "Be 55%, N 45%"}, {"frequency_cm-1": 615, "symmetry": "Tu", "allowed_in": "infrared", "gruneisen_parameter": 1.12, "slope_cm-1_per_GPa": 3.0, "kinetic_energy_and_motion": "Be 53%, N 47%"}, {"frequency_cm-1": 625, "symmetry": "Tg", "allowed_in": "Raman", "gruneisen_parameter": 1.31, "slope_cm-1_per_GPa": 3.6, "kinetic_energy_and_motion": "Be 68%, N 32%"}, {"frequency_cm-1": 626, "symmetry": "Au", "allowed_in": "neither Raman nor infrared", "gruneisen_parameter": 0.81, "slope_cm-1_per_GPa": 2.2, "kinetic_energy_and_motion": "N 52%, Be 48%"}, {"frequency_cm-1": 662, "symmetry": "Ag", "allowed_in": "Raman", "gruneisen_parameter": 0.54, "slope_cm-1_per_GPa": 1.6, "kinetic_energy_and_motion": "Be 73%, N 27%"}, {"frequency_cm-1": 663, "symmetry": "Tu", "allowed_in": "infrared", "gruneisen_parameter": 1.48, "slope_cm-1_per_GPa": 4.3, "kinetic_energy_and_motion": "N 63%, Be 37%; stretches Be–N"}, {"frequency_cm-1": 667, "symmetry": "Eu", "allowed_in": "neither Raman nor infrared", "gruneisen_parameter": 1.22, "slope_cm-1_per_GPa": 3.6, "kinetic_energy_and_motion": "Be 50%, N 50%"}, {"frequency_cm-1": 674, "symmetry": "Tu", "allowed_in": "infrared", "gruneisen_parameter": 0.76, "slope_cm-1_per_GPa": 2.2, "kinetic_energy_and_motion": "Be 56%, N 44%"}, {"frequency_cm-1": 688, "symmetry": "Tg", "allowed_in": "Raman", "gruneisen_parameter": 1.45, "slope_cm-1_per_GPa": 4.4, "kinetic_energy_and_motion": "N 50%, Be 50%; stretches Be–N"}, {"frequency_cm-1": 700, "symmetry": "Tu", "allowed_in": "infrared", "gruneisen_parameter": 1.64, "slope_cm-1_per_GPa": 5.1, "kinetic_energy_and_motion": "Be 60%, N 40%; stretches Be–N"}, {"frequency_cm-1": 717, "symmetry": "Eg", "allowed_in": "Raman", "gruneisen_parameter": 1.48, "slope_cm-1_per_GPa": 4.7, "kinetic_energy_and_motion": "N 72%, Be 28%; stretches Be–N"}, {"frequency_cm-1": 735, "symmetry": "Tg", "allowed_in": "Raman", "gruneisen_parameter": 1.1, "slope_cm-1_per_GPa": 3.5, "kinetic_energy_and_motion": "Be 65%, N 35%"}, {"frequency_cm-1": 735, "symmetry": "Tu", "allowed_in": "infrared", "gruneisen_parameter": 1.2, "slope_cm-1_per_GPa": 3.9, "kinetic_energy_and_motion": "N 54%, Be 46%"}, {"frequency_cm-1": 737, "symmetry": "Eu", "allowed_in": "neither Raman nor infrared", "gruneisen_parameter": 1.51, "slope_cm-1_per_GPa": 4.9, "kinetic_energy_and_motion": "Be 54%, N 46%; stretches Be–N"}, {"frequency_cm-1": 743, "symmetry": "Ag", "allowed_in": "Raman", "gruneisen_parameter": 1.88, "slope_cm-1_per_GPa": 6.2, "kinetic_energy_and_motion": "N 54%, Be 46%; stretches Be–N"}, {"frequency_cm-1": 750, "symmetry": "Tg", "allowed_in": "Raman", "gruneisen_parameter": 1.68, "slope_cm-1_per_GPa": 5.5, "kinetic_energy_and_motion": "Be 51%, N 49%; stretches Be–N"}, {"frequency_cm-1": 754, "symmetry": "Au", "allowed_in": "neither Raman nor infrared", "gruneisen_parameter": 1.82, "slope_cm-1_per_GPa": 6.0, "kinetic_energy_and_motion": "Be 83%, N 17%; stretches Be–N"}, {"frequency_cm-1": 764, "symmetry": "Tg", "allowed_in": "Raman", "gruneisen_parameter": 1.33, "slope_cm-1_per_GPa": 4.5, "kinetic_energy_and_motion": "Be 79%, N 21%"}, {"frequency_cm-1": 770, "symmetry": "Tu", "allowed_in": "infrared", "gruneisen_parameter": 1.55, "slope_cm-1_per_GPa": 5.2, "kinetic_energy_and_motion": "N 52%, Be 48%; stretches Be–N"}, {"frequency_cm-1": 785, "symmetry": "Tu", "allowed_in": "infrared", "gruneisen_parameter": 1.57, "slope_cm-1_per_GPa": 5.4, "kinetic_energy_and_motion": "Be 76%, N 24%; stretches Be–N"}, {"frequency_cm-1": 822, "symmetry": "Tu", "allowed_in": "infrared", "gruneisen_parameter": 1.41, "slope_cm-1_per_GPa": 5.1, "kinetic_energy_and_motion": "N 63%, Be 37%; stretches Be–N"}, {"frequency_cm-1": 874, "symmetry": "Au", "allowed_in": "neither Raman nor infrared", "gruneisen_parameter": 0.73, "slope_cm-1_per_GPa": 2.8, "kinetic_energy_and_motion": "Be 61%, N 39%"}, {"frequency_cm-1": 915, "symmetry": "Tg", "allowed_in": "Raman", "gruneisen_parameter": 0.89, "slope_cm-1_per_GPa": 3.6, "kinetic_energy_and_motion": "Be 62%, N 38%; stretches Be–N"}, {"frequency_cm-1": 954, "symmetry": "Tu", "allowed_in": "infrared", "gruneisen_parameter": 1.04, "slope_cm-1_per_GPa": 4.4, "kinetic_energy_and_motion": "Be 58%, N 42%; stretches Be–N"}, {"frequency_cm-1": 980, "symmetry": "Ag", "allowed_in": "Raman", "gruneisen_parameter": 0.82, "slope_cm-1_per_GPa": 3.5, "kinetic_energy_and_motion": "Be 100%"}, {"frequency_cm-1": 997, "symmetry": "Eu", "allowed_in": "neither Raman nor infrared", "gruneisen_parameter": 1.03, "slope_cm-1_per_GPa": 4.5, "kinetic_energy_and_motion": "Be 69%, N 31%; stretches Be–N"}, {"frequency_cm-1": 1000, "symmetry": "Eg", "allowed_in": "Raman", "gruneisen_parameter": 0.83, "slope_cm-1_per_GPa": 3.7, "kinetic_energy_and_motion": "Be 98%"}, {"frequency_cm-1": 1006, "symmetry": "Tg", "allowed_in": "Raman", "gruneisen_parameter": 1.07, "slope_cm-1_per_GPa": 4.7, "kinetic_energy_and_motion": "Be 67%, N 33%; stretches Be–N"}], "bulk_modulus_GPa": 227}, "ground_state": {"method": "r²SCAN", "program": "dft", "energy_above_hull_meV_per_atom": 0, "magnetic_order": "none"}, "notes_on_the_results": {"notes": ["A separate calculation of its harmonic spectrum, by frozen waves, found no imaginary mode at its own wavevectors."]}, "run_times": {"this_property": ["r²SCAN relaxation in a fixed cell, 3 runs (40 atoms, 6×6×6 k-mesh): from 7 s (3 steps) to 12 s (4 steps) on 16 vCPUs (AMD EPYC), summing to 29 s.", "r²SCAN DFPT Γ-point phonons with their ground state, 3 runs (40 atoms, 32 k-points): 20 to 34 s each on 16 vCPUs (Intel Xeon), summing to 85 s.", "Together these used 30 vCPU-minutes."]}}